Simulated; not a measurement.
{"formula": "LaY7O12", "space_group": "C2/c", "property": "core-level binding energy in X-ray photoemission", "of": {"line": "O 1s"}, "method": {"name": "HSE06 without the valence electrons' spin–orbit coupling, with a core electron taken out of one atom in a supercell of 40 atoms, and the valence electrons relaxed (ΔSCF)", "program": "dft", "known_error": "In our tests without moments, this calculation in HSE06 missed 25 measured lines of B to Ti by 0.45 eV on average, mostly on the low side."}, "notes": ["The hole leaves the supercell charged. The DFT code adds 0.65 eV for its periodic images, with the electrons' permittivity of 3.8 that it gives in r²SCAN.", "Counted from the valence band's top, an energy tells as much of that top as of the atom's charge, and a spectrum that is counted from the Fermi level would lie higher.", "The sites of O are numbered as the structure lists them, and a value without a site is the mean over its atoms.", "The energies are the calculation's own, with no measured line to set their scale. In the supercell, the DFT code's search for a lower state of the electrons was off. Satellites, vibrations and surfaces are left out.", "The remaining notes are on the crystal's structure and ground state.", "The gap in r²SCAN is typically 20 to 30% too narrow, by our tests."], "values": {"binding_energy_from_the_valence_band_top_eV": 525.99, "binding_energy_from_the_valence_band_top_by_site_eV": {"O1": 526.01, "O2": 525.97, "O3": 525.98, "O4": 526.0, "O5": 526.03, "O6": 525.95}, "counted_from": "the valence band's top"}, "structure": {"cell": {"a": 15.083, "b": 10.706, "c": 10.697, "beta": 134.75}, "sites": [["La", "4a", 0, 0, 0], ["Y", "4b", 0, 0.5, 0], ["Y", "4e", 0, 0.2235, 0.25], ["Y", "4e", 0, 0.7151, 0.25], ["Y", "8f", 0.2194, 0.2513, 0.721], ["Y", "8f", 0.2463, 0.4982, 0.5269], ["O", "8f", 0.0967, 0.3718, 0.4577], ["O", "8f", 0.1067, 0.1333, 0.7555], ["O", "8f", 0.1278, 0.3584, 0.0296], ["O", "8f", 0.1333, 0.1453, 0.2381], ["O", "8f", 0.1407, 0.404, 0.7699], ["O", "8f", 0.1463, 0.107, 0.5146]], "relaxed_in": "r²SCAN", "starting_structure": "an ordered model of a disordered alloy, made by putting other elements into a structure from the Materials Project or the Crystallography Open Database and relaxing it with the learned potential PET-OMat"}, "ground_state": {"method": "r²SCAN", "program": "dft", "energy_above_hull_meV_per_atom": 13, "magnetic_order": "none"}, "notes_on_the_results": {"notes": ["The same calculation in plain r²SCAN gives a mean of 527.42 eV. Part of that difference is the core's own, and alike in all of the element's crystals."]}, "run_times": {"this_property": ["HSE06 single point (40 atoms, 2×2×2 k-mesh): 28 s on 16 vCPUs (AMD EPYC).", "r²SCAN DFPT permittivity and Born charges with their ground state (40 atoms, 24 k-points, further k-points of its own for the field's response): 34 s on 16 vCPUs (AMD EPYC).", "pydefect, image-charge correction: 2 s on 4 vCPUs (AMD EPYC).", "HSE06 ΔSCF core-level binding energy from a ground state and a spin-polarised core-hole run, 6 runs (40 atoms, 2×2×2 k-mesh): 13 to 20 min each on 16 vCPUs (AMD EPYC), summing to 1.8 h.", "r²SCAN single point (40 atoms, 2×2×2 k-mesh): 13 s on 4 vCPUs (AMD EPYC).", "r²SCAN ΔSCF core-level binding energy from a ground state and a spin-polarised core-hole run, 6 runs (40 atoms, 2×2×2 k-mesh): 28 to 46 s each on 16 vCPUs (AMD EPYC), summing to 3.9 min.", "Together these used 30 vCPU-hours."]}}